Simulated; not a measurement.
{"formula": "BaGe(SO4)2", "space_group": "R-3m", "property": "relaxed structure and formation energy", "method": {"name": "r²SCAN", "program": "dft", "known_error": "On oxides and halides in our tests, it missed measured formation enthalpies by 0.07 eV per atom and volumes by 1% on average. Its competing phases and elements may have used any of our builds. Put on one zero, their energies agreed within 0.13 meV per atom in nine of ten, but about one magnetic run in fifty ended in another state."}, "notes": ["A learned potential took the relaxation's first steps, and DFT finished it. No distortion of lower symmetry was looked for, except any that an order of spins or orbitals brings, so the crystal may be unstable against one.", "The hull is built from a list of measured and predicted phases of these elements, in the same method. Most of those were relaxed by a learned potential and then loosely by DFT, which in a few left the potential's cell as it was.", "A label such as O1 counts that element's sites, in the structure's order.", "Our list of phases has no other structure of this formula, so none was compared.", "The gap in r²SCAN is typically 20 to 30% too narrow, by our tests."], "values": {"formation_energy_eV_per_atom": -1.847, "energy_above_hull_meV_per_atom": 104, "cohesive_energy_eV_per_atom": 4.73, "band_gap_eV": 4.27, "gap_is_direct": false, "least_direct_gap_eV": 4.47, "density_g_per_cm3": 4.29, "volume_Å3_per_atom": 12.96, "magnetic_order": "none", "dimensions_of_bonding": 3, "is_polar": false, "nearest_neighbours_Å": {"S–O": 1.46, "Ge–O": 2.39, "Ba–O": 2.82}, "neighbours": {"Ba": "14 O (2 at 2.82 and 12 at 3.05 Å)", "Ge": "6 O at 2.39 Å [GeO₆ octahedron, angles 76 to 104°]", "S": "4 O (1 at 1.46 and 3 at 1.49 Å)", "O1": "1 S at 1.46 Å and 1 Ba at 2.82 Å", "O2": "1 S at 1.49 Å, 1 Ge at 2.39 Å (S–O–Ge 115°) and 2 Ba at 3.05 Å"}, "lowest_mixture_of_other_formulas": [{"formula": "BaSO4", "space_group": "Pnma", "share_of_atoms": 0.433, "formation_energy_eV_per_atom": -2.453, "structure_is_from": "the Materials Project"}, {"formula": "BaGeS6O21", "space_group": "P2_12_12_1", "share_of_atoms": 0.322, "formation_energy_eV_per_atom": -1.537, "structure_is_from": "the Materials Project"}, {"formula": "GeO2", "space_group": "P4_2/mnm", "share_of_atoms": 0.217, "formation_energy_eV_per_atom": -1.818, "structure_is_from": "the Materials Project"}, {"formula": "S", "share_of_atoms": 0.028}], "energy_above_that_mixture_meV_per_atom": 104}, "structure": {"cell": {"a": 5.356, "c": 18.78}, "sites": [["Ba", "3a", 0, 0, 0], ["Ge", "3b", 0, 0, 0.5], ["S", "6c", 0, 0, 0.2278], ["O", "6c", 0, 0, 0.1501], ["O", "18h", 0.1504, 0.8496, 0.256]], "relaxed_in": "r²SCAN", "before_relaxation": {"source": "a calculated one from the Alexandria database", "space_group": "R-3m", "cell": {"a": 5.458, "c": 18.921}, "sites": [["Ba", "3a", 0, 0, 0], ["Ge", "3b", 0, 0, 0.5], ["S", "6c", 0, 0, 0.2267], ["O", "6c", 0, 0, 0.1492], ["O", "18h", 0.1488, 0.8512, 0.255]]}}, "notes_on_the_results": {"notes": ["Through its 14 O, Ba shares edges with 6 Ba, 6 Ge and 6 S, and corners with 2 S. Through its 6 O, Ge shares edges with 6 Ba, and corners with 6 S. Through its 4 O, S shares edges with 3 Ba, and corners with 1 Ba and 3 Ge.", "The formation energy is relative to bcc Ba, diamond Ge, orthorhombic S₈ and O₂ molecules.", "No moments survive from a start with parallel spins.", "The band gap is indirect, from a point near k = (0.33, 0.33, 0) to the zone-boundary point k = (0, 0.5, 1). The least direct gap lies at the zone-boundary point k = (0.5, 0, 0.5). Here k is in the reciprocal axes of the conventional cell."]}, "run_times": {"relaxation_and_ground_state": ["The learned potential PET-MAD, first guess at the structure, which DFT may not use (12 atoms): 14 s on 4 vCPUs (Intel Xeon).", "r²SCAN single point (12 atoms, 108 k-points, spin-polarised): 11 s on 4 vCPUs (AMD EPYC).", "r²SCAN relaxation (12 atoms, 108 k-points, 7 steps): 20 s on 4 vCPUs (AMD EPYC).", "r²SCAN relaxation (12 atoms, 245 k-points, 2 steps): 7 s on 16 vCPUs (AMD EPYC).", "r²SCAN single point with band energies, 2 runs (12 atoms, 108 k-points): 13 s (bands at 62 k-points) and 13 s (bands at 38 k-points) on 4 vCPUs (AMD EPYC).", "Together these used 6.6 vCPU-minutes."]}}